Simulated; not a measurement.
{"formula": "C3H16As2N2O8", "space_group": "C2/c", "property": "refractive index and optical absorption", "method": {"name": "r²SCAN+rVV10 by independent particles, moved to HSE06's gap, without excitons, local fields, phonons or spin–orbit coupling", "program": "dft", "known_error": "In our tests on three crystals of molecules or rare-gas atoms the refractive index was 6 to 9% too high, partly because their relaxed cells are denser than the measured ones."}, "notes": ["The onsets rest on HSE06's gap, which is too narrow in such crystals, and leave out excitons, which lower a real edge and so take back much of that error, or reverse it. In our two tests, that gap lay 0.3 and 0.4 eV above the measured edge of absorption.", "The remaining notes are on the crystal's structure and ground state.", "In a crystal of molecules, the gap in r²SCAN+rVV10 was typically 35 to 45% narrower than by G₀W₀ in our tests."], "structure": {"cell": {"a": 18.906, "b": 4.582, "c": 14.914, "beta": 127.45}, "sites": [["C", "4e", 0, 0.1321, 0.25], ["C", "8f", 0.0817, 0.3196, 0.2963], ["H", "8f", -0.0079, 0.2356, 0.9405], ["H", "8f", 0.0118, -0.0088, 0.3171], ["H", "8f", 0.0729, 0.4553, 0.2301], ["H", "8f", 0.0952, 0.4602, 0.3642], ["H", "8f", 0.154, 0.0093, 0.2808], ["H", "8f", 0.1755, 0.0128, 0.4104], ["H", "8f", 0.1584, 0.3854, 0.6575], ["H", "8f", 0.217, 0.2736, 0.3758], ["As", "8f", 0.1405, 0.1577, 0.082], ["O", "8f", 0.0492, 0.3339, 0.9661], ["O", "8f", 0.105, 0.0947, 0.628], ["O", "8f", 0.1946, 0.4281, 0.1829], ["O", "8f", 0.2053, 0.0408, 0.0501], ["N", "8f", 0.162, 0.1364, 0.3434]], "relaxed_in": "r²SCAN+rVV10", "starting_structure": "a measured one from the Crystallography Open Database"}, "values": {"refractive_index_at_long_wavelengths": 1.61, "electronic_permittivity": 2.6, "refractive_index_at_589_nm": 1.63, "refractive_index_at_589_nm_by_polarisation": {"nearly perpendicular to the ab plane": 1.61, "along b": 1.62, "at 3° from a": 1.64}, "birefringence_at_long_wavelengths": 0.026, "birefringence_at_589_nm": 0.026, "abbe_number": 65, "onset_of_direct_absorption_at_1_per_μm_eV": 6.91, "onset_above_band_gap_eV": 0.42, "onset_of_direct_absorption_at_10_per_μm_eV": 7.23, "direct_absorption_at_589_nm_per_μm": 0, "efficiency_of_an_ideal_solar_cell_0.5_μm_thick_by_direct_absorption_percent": 0.0}, "ground_state": {"method": "r²SCAN+rVV10", "program": "dft", "energy_above_hull_meV_per_atom": 102, "magnetic_order": "none"}, "notes_on_the_results": {"notes": ["Every transition is moved up by 1.33 eV, which makes the least direct gap 6.53 eV, as in HSE06. The band gap in HSE06 is 6.49 eV, and without phonons nothing is absorbed between the two.", "The transition across r²SCAN+rVV10's least direct gap, at Γ, is weak: its Kane energy 2|p|²/m is 0.17 eV, as a mean over polarisations. That is summed over the 3 transitions within about 0.03 eV of the lowest. The first transition at that point whose mean Kane energy is 1 eV or more lies 0.52 eV higher.", "Direct absorption that is under 1 per μm, but can still matter in a thick piece, begins at the least direct gap of 6.53 eV.", "Some polarisation reaches 1 per μm at 6.72 eV, and at 7.03 eV all of them do, a spread of 0.31 eV. The first polarisation lies along a and the last along b, 90° apart."]}, "run_times": {"this_property": ["HSE06 single point with band energies (62 atoms, 24 k-points, bands at 4 k-points): 66 s on 32 vCPUs (Intel Xeon).", "r²SCAN+rVV10 single point with independent-particle optics (62 atoms, 36 k-points, 251 bands, k·p interpolation between the k-points): 25 s on 16 vCPUs (AMD EPYC).", "r²SCAN+rVV10 single point with independent-particle optics (62 atoms, 36 k-points, 1 k-point for the optics, 95 empty bands): 19 s on 16 vCPUs (AMD EPYC).", "Together these used 47 vCPU-minutes."]}}